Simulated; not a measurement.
{"formula": "Ti2AlC", "space_group": "P6_3/mmc", "property": "relaxed structure and ground state", "method": {"name": "MS2", "program": "VASP 6.6.1", "in_general": "The crystal is relaxed with density functional theory in VASP, a plane-wave PAW code, using MS2, a meta-GGA functional, with spin. DFT starts from a learned potential's guess (PET-MAD or PET-OMat) where that lies near the starting structure, and from the starting structure too where the guess goes far. A few collinear magnetic orders are tried wherever a moment survives, and the relaxation keeps the starting symmetry unless such an order lowers it. All this is at 0 K, for perfectly ordered crystals, without zero-point energy, spin–orbit coupling, a Hubbard U or long-range dispersion forces. VASP gives the energies, forces and stresses, and our own optimiser moves the atoms and the cell, with the stress corrected for the finite cutoff. In our tests, runs on one structure settled in states up to 0.17 eV per atom apart, and volumes were up to 8% too small."}, "structure": {"cell": {"a": 3.054, "c": 13.657}, "sites": [["Ti", "4f", "1/3", "2/3", 0.5839], ["Al", "2c", "1/3", "2/3", 0.25], ["C", "2a", 0, 0, 0]], "relaxed_in": "MS2", "starting_structure": "a calculated one from the Materials Project", "before_relaxation": {"space_group": "P6_3/mmc", "cell": {"a": 3.057, "c": 13.686}, "sites": [["Ti", "4f", "1/3", "2/3", 0.584], ["Al", "2c", "1/3", "2/3", 0.25], ["C", "2a", 0, 0, 0]]}}, "values": {"volume_Å3_per_atom": 13.79, "density_g_per_cm3": 4.06, "formation_energy_eV_per_atom": -0.762, "band_gap_eV": 0.0, "magnetic_order": "none"}, "notes_on_the_results": {"notes": ["Relaxed Ti₂AlC: space group P6_3/mmc, 8 atoms in the primitive cell, 13.79 Å³ per atom, 4.06 g/cm³", "Neighbours: Ti has 3 C at 2.10 Å, 3 Al at 2.87 Å and 9 Ti (3 at 2.89 and 6 at 3.05 Å). Al has 6 Ti at 2.87 Å and 6 Al at 3.05 Å [anticuboctahedron]. C has 6 Ti at 2.10 Å [CTi₆ octahedron, angles 87 to 93°].", "Formation energy: −0.762 eV per atom, from hcp Ti (space group P6_3/mmc), fcc Al (space group Fm-3m) and graphite (space group P6_3/mmc).", "Magnetism: no moments. No lower state came from starting with parallel spins.", "Band gap (MS2): none, so it is a metal. The density of states at the Fermi level, averaged over about 0.1 eV, is 0.32 per eV per atom."]}, "run_times": {"this_calculation": ["VASP, MS2 single point, 4 runs (8 atoms): from 90 s (363 k-points, light settings) to 2.7 min (363 k-points, spin-polarised, light settings) on 4 vCPUs (AMD EPYC), summing to 8.3 min.", "The learned potential PET-OMat, finite-difference Hessian to precondition DFT's relaxation (8 atoms): 8 s on 4 vCPUs (AMD EPYC).", "VASP, MS2 relaxation (8 atoms, 300 k-points, 3 steps): 4.8 min on 4 vCPUs (AMD EPYC).", "VASP, MS2 single point with band energies (8 atoms, 507 k-points, bands at 114 k-points): 9.8 min on 4 vCPUs (AMD EPYC).", "Together these used 92 vCPU-minutes."]}}